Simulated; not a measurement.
{"material": "amorphous Sb₂₉Ge₂₀Si₂₀Te₃₁", "nominal_atomic_percent": {"Ge": 20.0, "Sb": 29.0, "Si": 20.0, "Te": 31.0}, "how_its_cells_were_made": "A learned potential (a NEP) cooled 6 melts of about 99 atoms (starting temperature 1200 K) at 0.7 K/ps, under 0.3 GPa, and another, PET-MAD, annealed them. VASP, in r²SCAN+rVV10 without spin, then relaxed each glass's atoms and volume at 0 K. The melts were cooled under a load, which was chosen to bring six trial glasses near their measured densities. So fast a quench leaves more disorder than a real glass has, and the composition may really crystallise or unmix.", "cell": "Number 5 of 6. One cell's values scatter about the glass's.", "atoms_in_the_cell": {"Ge": 20, "Sb": 30, "Si": 20, "Te": 32}, "structure": {"method": "A learned potential's quench, last relaxed in r²SCAN+rVV10 by our DFT code.", "cubic_cell_side_angstrom": 14.592, "positions_angstrom": {"Ge": [[7.05, 5.5, 8.41], [0.28, 10.64, 9.69], [2.29, 13.46, 13.11], [13.62, 12.69, 10.46], [13.3, 5.86, 3.91], [12.57, 0.07, 4.87], [1.18, 7.2, 11.51], [9.17, 12.74, 3.08], [9.25, 11.19, 5.01], [9.11, 9.18, 1.4], [9.38, 4.11, 10.34], [2.66, 5.02, 7.88], [11.04, 8.07, 0.31], [0.16, 10.11, 13.68], [3.55, 6.47, 10.89], [12.35, 6.36, 1.56], [4.32, 12.26, 12.62], [2.21, 4.57, 14.3], [2.9, 0.88, 14.32], [13.41, 2.26, 5.8]], "Sb": [[11.76, 10.95, 6.13], [10.99, 12.86, 11.35], [10.96, 4.13, 8.18], [5.54, 13.37, 5.1], [8.98, 8.67, 3.99], [0.74, 8.32, 0.98], [4.24, 7.52, 3.37], [12.11, 9.76, 13.08], [14.03, 1.75, 12.16], [1.99, 1.2, 7.76], [8.01, 14.13, 12.61], [14.28, 7.99, 6.43], [7.13, 7.81, 0.23], [6.8, 3.31, 9.95], [12.57, 13.8, 13.65], [13.46, 6.63, 10.16], [7.88, 5.95, 4.42], [0.64, 12.44, 0.3], [4.74, 4.59, 13.5], [2.48, 11.8, 2.44], [4.12, 1.58, 10.64], [4.91, 9.12, 7.1], [7.89, 2.8, 0.7], [3.39, 14.58, 2.26], [7.59, 1.08, 8.31], [9.37, 6.2, 13.86], [9.46, 6.52, 7.72], [1.16, 14.4, 10.95], [6.67, 7.07, 10.58], [9.66, 6.76, 10.63]], "Si": [[2.14, 4.11, 2.07], [13.46, 8.91, 8.78], [11.36, 13.72, 2.93], [6.35, 6.3, 2.28], [13.46, 13.9, 8.38], [0.78, 13.5, 7.11], [5.73, 13.99, 1.27], [1.08, 2.41, 14.09], [1.64, 11.42, 7.8], [7.18, 14.07, 3.14], [7.82, 11.83, 13.83], [5.78, 4.26, 1.28], [4.51, 10.61, 1.44], [1.35, 9.64, 11.64], [6.48, 0.91, 14.23], [0.72, 6.39, 13.76], [5.65, 12.01, 14.59], [4.68, 1.98, 13.15], [11.48, 11.63, 0.18], [9.29, 11.53, 0.99]], "Te": [[0.12, 13.2, 4.71], [11.7, 8.0, 4.78], [7.07, 9.29, 8.92], [11.26, 0.79, 0.99], [10.22, 2.66, 12.39], [5.61, 5.94, 6.21], [9.37, 2.43, 6.57], [0.1, 2.59, 1.87], [11.26, 13.69, 7.06], [8.01, 1.87, 3.37], [10.02, 5.13, 1.86], [7.51, 12.1, 6.71], [11.77, 3.65, 4.25], [3.88, 9.79, 11.88], [6.03, 10.27, 3.43], [14.52, 5.26, 7.83], [8.48, 9.97, 12.35], [12.59, 11.49, 2.47], [2.82, 7.74, 8.57], [5.42, 1.33, 6.43], [11.1, 9.84, 8.63], [1.78, 6.0, 3.7], [1.52, 9.99, 5.68], [3.61, 8.31, 0.63], [13.05, 5.24, 13.83], [13.82, 1.87, 8.63], [4.3, 3.07, 2.97], [2.36, 3.99, 10.5], [5.91, 13.43, 10.84], [10.71, 0.9, 10.27], [4.06, 11.69, 8.26], [1.44, 2.47, 5.31]]}}, "density": {"method": "The volume that VASP's r²SCAN+rVV10 gave after the learned potential's quench.", "known_error": "It was about 4% under the measured density in 32 chalcogenide glasses and films.", "g_per_cm3": 5.21}, "thermal_conductivity": {"method": "Calculated by the harmonic theory of Allen and Feldman, in r²SCAN+rVV10 without spin, by our plane-wave PAW DFT code. That relaxed the cell's atoms again at its volume, to 0.003 eV/Å, and found its force constants by perturbation theory, at 300 eV and Γ. They were interpolated to 4×4×4 wavevectors. The long-ranged forces of the Born charges are left out in this cell, where the filled and empty levels at that k-point, which may be a defect's, lie within 0.5 eV, and the levels there are smeared by 0.05 eV. A mode's diffusivity sums its couplings to the others by the heat flux, and we gave that sum's delta function a Gaussian's standard deviation of 0.37 meV, which is four spacings of the lower half of the modes. The modes have Bose–Einstein statistics, and the structure is frozen at every temperature. Anharmonicity, the long free paths of sound waves, any electrons' heat and a film's interfaces are left out.", "known_error": "It usually reads low, and it failed its check on changes. For about 35 chalcogenide glasses and films at room temperature, it gave a median of about 0.75 of the measured value, and 0.6 to 1.15 for eight in ten. Most bulk selenides read about 0.7, as did Ge₂Sb₂Te₅, the best-measured film, while one laboratory's films and two Te-rich glasses mostly read high. It followed the changes among bulk Ge–Ga–Se glasses, but among like tellurides it did worse than assuming none. Other temperatures are unchecked, and many such glasses soften or crystallise below 600 K.", "cautions": ["Some of these results are doubtful; see the notes after them."], "at_300_k_w_per_m_k": 0.147, "along_x_y_and_z_at_300_k_w_per_m_k": [0.15, 0.156, 0.134], "by_temperature_w_per_m_k": {"100 K": 0.137, "150 K": 0.142, "200 K": 0.145, "250 K": 0.146, "300 K": 0.147, "400 K": 0.147, "500 K": 0.148, "600 K": 0.148}, "notes_on_the_results": {"cautions": ["In this cell, some interpolated modes away from Γ are imaginary, and are left out.", "It had an imaginary mode of 7.9 cm⁻¹ at Γ, and was pushed along that and relaxed again."]}}, "run_times": ["r²SCAN+rVV10 relaxation, perturbation theory and Allen–Feldman sums in our DFT code (102 atoms): 1,898 s on 16 vCPUs (AMD EPYC)."]}